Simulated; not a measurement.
{"formula": "Y4GeO8", "space_group": "Pnma", "property": "point defect", "of": {"defect": "Mg on Y's site", "site": ["Y", "8d", 0.0975, 0.0067, 0.531]}, "method": {"name": "r²SCAN supercell at one k-point, searched from several starting structures in PBEsol, corrected for its size, and set against HSE06's band edges", "program": "VASP 6.6.1, with our DFT code for the band edges and the permittivity, and pydefect 0.10.1 for the correction", "known_error": "Twenty-four acceptors' levels were 0.26 eV from measured ones on average, and mostly too deep; formation energies were 0.5 eV off for Schottky and Frenkel pairs, nearly all in halides, and a like calculation of neutral oxygen vacancies was 0.8 eV off."}, "notes": ["The remaining notes are on the crystal's structure and ground state.", "The gap in r²SCAN is typically 20 to 30% too narrow, by our tests."], "values": {"host_band_gap_eV": 5.0, "stable_charges": [2, 1, -1], "transition_levels": [{"charges": "+2/+1", "above_valence_band_eV": 0.84, "below_conduction_band_eV": 4.17}, {"charges": "+1/-1", "above_valence_band_eV": 1.29, "below_conduction_band_eV": 3.72}], "formation_energy_with_fermi_level_at_valence_band_top_eV": {"+2": -0.35, "+1": 0.49, "0": 2.0, "-1": 3.06}, "formation_energy_with_fermi_level_in_mid_gap_eV": 0.56, "growth_for_these_energies": {"favours_the_defect": "most", "chemical_potentials_from_elements_at_0_K_eV": {"Mg": -4.9, "Y": -8.03}, "in_equilibrium_with": ["O₂ gas at 1000 K and 1 bar", "solid Y₂O₃ from the Materials Project", "solid Y₂MgGeO₆ from our own calculations"]}, "unpaired_electrons": {"+2": 1, "+1": 0, "-1": 0}, "capture_of_a_carrier": {"charge_before": 0, "captures": "electron", "zero_phonon_line_eV": 3.94, "relaxation_energy_eV": 1.61, "mean_phonon_energy_meV": 54, "huang_rhys_factor": 29.9, "classical_barrier_to_nonradiative_capture_eV": 0.84, "emission_peak_if_radiative_eV": 2.33, "emission_width_at_300_K_eV": 0.79}}, "structure": {"cell": {"a": 18.201, "b": 7.098, "c": 5.438}, "sites": [["Y", "4c", 0.0202, 0.25, 0.0251], ["Y", "4c", 0.2157, 0.25, 0.0289], ["Y", "8d", 0.0975, 0.0067, 0.531], ["Ge", "4c", 0.3205, 0.25, 0.491], ["O", "4c", 0.1215, 0.25, 0.2767], ["O", "4c", 0.1214, 0.25, 0.7764], ["O", "4c", 0.3356, 0.25, 0.8132], ["O", "4c", 0.4016, 0.25, 0.3114], ["O", "8d", 0.0095, 0.5258, 0.2575], ["O", "8d", 0.2261, 0.5557, 0.8645]], "relaxed_in": "r²SCAN", "starting_structure": "a guess, made by putting other elements into another crystal's structure, and relaxing or resizing it with learned potentials"}, "ground_state": {"method": "r²SCAN", "program": "our DFT code", "energy_above_hull_meV_per_atom": 0, "magnetic_order": "none"}, "notes_on_the_results": {"notes": ["Charges from +3 to −1 were calculated, in a supercell of 104 atoms whose images lie 8.9 Å apart. There, at one mean-value k-point, away from Γ, VASP relaxed 19 defect structures with PBEsol, and then, with r²SCAN, the best at each charge that the defect held. A relaxation stops, often at its first step in the second functional, once it is predicted to gain under 4 meV more in the first or 8 meV in the second, and that gain is counted. One that runs out of steps may have up to 50 meV left. The size correction (after Kumagai and Oba) uses a static permittivity of 11.3 to 15.3 by axis. Of three sites it is on the one that is lowest at a charge of −1, by 0.19 and 0.59 eV in PBEsol. Its other charges were started only there, and on another site its levels may differ.", "Aligned by the mean electrostatic potential, HSE06's valence-band top lies 0.72 eV below r²SCAN's, and its conduction-band bottom 0.29 eV above r²SCAN's, whose gap is 3.99 eV with the supercell's settings. Unless it is said below, a deep level stays put while those edges move, so its depth changes by that edge's shift.", "The level (+1/−1) takes more than one electron at once (negative U), and there the charge 0 lies 0.22 eV higher.", "At a charge of −1, it has 5 O at 2.03 to 2.20 Å, where Y had 6 O at 2.20 to 2.49 Å (of which 1 O is now 2.92 Å away), and lies 0.4 Å off the site. At a charge of +1, it has 5 O at 2.02 to 2.29 Å, where Y had 6 O at 2.20 to 2.49 Å (of which 1 O is now 2.76 Å away), and lies 0.3 Å off the site, and one O atom has moved 1.3 Å off its site, and two O have formed a bond of 1.52 Å. At a charge of +2, with one unpaired electron and 88% of the atoms' spin on two O, it has 5 O at 2.00 to 2.23 Å, where Y had 6 O at 2.20 to 2.49 Å (of which 1 O is now 2.94 Å away), and lies 0.6 Å off the site, and one O atom has moved 1.2 Å off its site, and two O have formed a bond of 1.36 Å.", "At a charge of 0 the defect can capture an electron from the conduction-band bottom, which frees 3.94 eV. The atoms then move, by 3.5 amu^½ Å in mass-weighted distance, and give 1.61 eV to phonons, so the emission peaks at 2.33 eV. Of that relaxation, 0.23 eV is the correction for the cell's size, mostly for the ions' polarisation beyond it. The motion and its forces are only those within the cell. By the forces that set off that motion, the phonons' mean energy is 54 meV, and so the Huang–Rhys factor is 30. That makes the band 0.69 eV wide at half its height in the cold, and 0.79 eV at 300 K. The two states' parabolas cross 0.84 eV up, which is the classical barrier to capture without light. Any error in HSE06's gap passes into these energies. This capture is at the level (0/−1), 1.06 eV above the valence-band top and 3.94 eV below the conduction-band bottom. That isn't among the levels above, since the state at a charge of 0 misses being stable by 0.22 eV where it comes nearest. In that state, with one unpaired electron and 89% of the atoms' spin on two O, it has 6 O at 2.05 to 2.66 Å, where Y had 6 O at 2.20 to 2.49 Å. Stiff modes rule the phonons' mean energy, so the Huang–Rhys factor is a lower bound. The electron is taken from its band's edge, though by this method it first traps itself in this crystal, by 0.99 eV, which would lower the zero-phonon line by as much. In our tests in GaN, this method's emission peaks were 0.15 to 0.9 eV too low.", "O₂ is taken as no richer than at 1000 K and 1 bar, and all else is at 0 K. With the Fermi level less than 0.17 eV above the valence-band top, or less than 1.94 eV below the conduction-band bottom, its energy is below zero, so it would form until it had pushed the Fermi level back.", "By this method, the last hole at a charge of +2 is bound hardly more deeply, if at all, than one that traps itself in the perfect crystal, which gains 0.85 eV with its self-interaction avoided. So it may belong or pass to the host, and that charge may not be stable. This Mg has no valence electron left to give once the defect's charge is −1, so at +1 the further holes are on the host's atoms. Only the nearest neighbours are listed, so longer bonds may be left out. HSE06 often makes so wide a gap too narrow, by a few tenths of an eV or, in the widest, by over 2 eV, so levels may lie further from one edge or both than is given, and one just inside the true gap may be missed. The edges' error also passes into the formation energies of charged states, and of those with a shallow or localised carrier."]}, "run_times": {"this_property": ["Our DFT code, r²SCAN single point (52 atoms, 16 k-points): 28 s on 4 vCPUs (Intel Xeon).", "Our DFT code, HSE06 single point with band energies (52 atoms, 12 k-points, bands at 1 k-point): 2.0 min on 32 vCPUs (AMD EPYC).", "Our DFT code, r²SCAN single point with band energies (52 atoms, 24 k-points, bands at 4 k-points): 14 s on 16 vCPUs (AMD EPYC).", "Our DFT code, r²SCAN DFPT Γ-point phonons, permittivity and Born charges with their ground state (52 atoms, 16 k-points, further k-points of its own for the field's response): 5.3 min on 16 vCPUs (Intel Xeon).", "pydefect, finite-size charge corrections, 22 runs: 2 to 4 s each on 4 vCPUs, summing to 62 s.", "Its runs, timed or not, include those on the perfect crystal, and any on an element, but not those behind its hull of competing phases."]}}